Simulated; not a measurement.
{"formula": "ScV2O6", "space_group": "Cm", "property": "a calculation that gave no result", "of": {"calculation": "a switching path"}, "method": {"name": "a switching path, for the crystal as relaxed in r²SCAN+U (U = 1 eV on V)", "program": "The DFT code for the ground state"}, "notes": ["The remaining notes are on the crystal's structure and ground state.", "r²SCAN+U can choose the wrong magnetic order, or give one to a crystal that really has none.", "A U can give moments to a compound with one d electron that really has none, as it does the metal SrVO₃, and VO₂, whose ions really pair."], "structure": {"cell": {"a": 9.473, "b": 3.617, "c": 6.552, "beta": 115.88}, "sites": [["Sc", "2a", 0, 0, 0], ["V", "2a", 0.1463, 0, 0.6026], ["V", "2a", 0.7835, 0, 0.3406], ["O", "2a", 0.2289, 0, 0.3635], ["O", "2a", 0.304, 0, 0.8501], ["O", "2a", 0.6087, 0, 0.0609], ["O", "2a", 0.6545, 0, 0.5391], ["O", "2a", 0.9271, 0, 0.2522], ["O", "2a", 0.9847, 0, 0.6646]], "relaxed_in": "r²SCAN+U (U = 1 eV on V)", "starting_structure": "a calculated one from the Alexandria database"}, "ground_state": {"method": "r²SCAN+U", "program": "dft", "energy_above_hull_meV_per_atom": 54, "magnetic_order": "antiferromagnetic"}, "notes_on_the_results": {"notes": ["The polarisation would be the change from a reference, a non-polar structure halfway to the reversed crystal, and each one that DFT was given couldn't be relaxed, or changed too far as it relaxed. The search found only far references, which take a large shear, or a shift of over 1.2 Å for some atom or 0.56 Å as a root mean square. A real crystal may well not switch by so long a route. Of six far references that were found, DFT was given only the two that a learned potential, PET-OMat, chose after relaxing each itself. No value here is the potential's."]}, "run_times": {"this_calculation": ["The learned potential PET-OMat, screening of polarisation-switching paths (18 atoms, 6 paths): 47 s on 4 vCPUs (Intel Xeon).", "r²SCAN+U relaxation, 8 runs (18 atoms, spin-polarised): from 18 s (96 k-points, 2 steps) to 84 s (48 k-points, 26 steps) on 16 vCPUs (AMD EPYC), summing to 5.8 min.", "r²SCAN+U single point, 4 runs (18 atoms, spin-polarised): from 15 s (200 k-points) to 45 s (196 k-points) on 16 vCPUs (AMD EPYC), summing to 2.3 min.", "Together these used 2.2 vCPU-hours."]}}